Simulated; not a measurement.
{"formula": "Ca4Al6WO16", "space_group": "I-43m", "property": "relaxed structure and formation energy", "method": {"name": "r²SCAN", "program": "dft", "known_error": "On oxides and halides in our tests, it missed measured formation enthalpies by 0.07 eV per atom and volumes by 1% on average. Its competing phases and elements may have used any of our builds. Put on one zero, their energies agreed within 0.13 meV per atom in nine of ten, but about one magnetic run in fifty ended in another state."}, "notes": ["A learned potential took the relaxation's first steps, and DFT finished it. No distortion of lower symmetry was looked for, except any that an order of spins or orbitals brings, so the crystal may be unstable against one.", "The values with spin–orbit coupling rest on a further run, with no atom moved. All the others leave it out.", "The hull is built from a list of measured and predicted phases of these elements, in the same method. Most of those were relaxed by a learned potential and then loosely by DFT, which in a few left the potential's cell as it was.", "In our tests the cohesive energies of 22 transition metals missed by 0.4 eV per atom on average, and a compound carries its elements' errors in proportion.", "A label such as O1 counts that element's sites, in the structure's order.", "The formation energy is relative to fcc Ca, fcc Al, bcc W and O₂ molecules.", "A real form can lie above another if it is made at high pressure or temperature. DFT can also misrank two forms, as r²SCAN puts rutile above anatase, and hcp Co above bcc.", "In a wide-gap oxide of Ti, V, Nb, Ta, Mo or W, the gap in r²SCAN is typically 0 to 15% below the measured edge of absorption, by our tests."], "structure": {"cell": {"a": 9.362}, "sites": [["Ca", "8c", 0.2501, 0.2501, 0.2501], ["Al", "12d", 0.25, 0.5, 0], ["W", "2a", 0, 0, 0], ["O", "8c", 0.3906, 0.3906, 0.3906], ["O", "24g", 0.1542, 0.1542, 0.458]], "relaxed_in": "r²SCAN", "before_relaxation": {"source": "a calculated one from the Open Quantum Materials Database", "space_group": "I-43m", "cell": {"a": 9.307}, "sites": [["Ca", "8c", 0.2467, 0.2467, 0.2467], ["Al", "12d", 0.25, 0.5, 0], ["W", "2a", 0, 0, 0], ["O", "8c", 0.3888, 0.3888, 0.3888], ["O", "24g", 0.152, 0.152, 0.4502]]}}, "values": {"formation_energy_eV_per_atom": -3.174, "energy_above_hull_meV_per_atom": 53, "cohesive_energy_eV_per_atom": 6.26, "band_gap_eV": 4.5, "gap_is_direct": true, "least_direct_gap_eV": 4.5, "density_g_per_cm3": 3.08, "volume_Å3_per_atom": 15.2, "magnetic_order": "none", "formation_energy_with_spin_orbit_eV_per_atom": -3.172, "band_gap_with_spin_orbit_eV": 4.5, "least_direct_gap_with_spin_orbit_eV": 4.5, "dimensions_of_bonding": 3, "is_polar": false, "nearest_neighbours_Å": {"Al–O": 1.74, "W–O": 1.77, "Ca–O": 2.28}, "neighbours": {"Ca": "7 O (1 at 2.28, 3 at 2.32 and 3 at 3.01 Å)", "Al": "4 O at 1.74 Å [AlO₄ tetrahedron, angles 105 to 118°]", "W": "4 O at 1.77 Å [WO₄ tetrahedron]", "O1": "1 W at 1.77 Å and 1 Ca at 2.28 Å", "O2": "2 Al at 1.74 Å (143° apart) and 2 Ca at 2.32 and 3.01 Å"}, "shortest_distances_of_other_pairs_Å": {"Ca–Al": 3.31, "Al–Al": 3.31}, "lowest_mixture_of_other_formulas": [{"formula": "CaAl2O4", "space_group": "P2_1/m", "share_of_atoms": 0.778, "formation_energy_eV_per_atom": -3.327, "structure_is_from": "the Materials Project"}, {"formula": "CaWO4", "space_group": "I4_1/a", "share_of_atoms": 0.222, "formation_energy_eV_per_atom": -2.876, "structure_is_from": "the Materials Project"}], "energy_above_that_mixture_meV_per_atom": 53}, "measured": ["Measured: volume 14.85 Å³/atom (diffraction)."], "notes_on_the_results": {"notes": ["Through its 7 O, Ca shares edges with 6 Al, and corners with 6 Ca and 1 W. Through its 4 O, Al shares edges with 4 Ca, and corners with 4 Al (Al–O–Al 143°). Through its 4 O, W shares corners with 4 Ca.", "Another structure of this formula, one from the Materials Project in space group I-4, lies 17 meV per atom below the crystal. That structure has a formation energy of −3.191 eV per atom and 15.0 Å³ per atom, and is listed with 27 atoms in its primitive cell. On its own mesh of k-points, that structure's gap is 4.6 eV in r²SCAN.", "The relaxed crystal is itself among the listed phases, one from the Materials Project, and the Materials Project or the COD lists a sample in its space group.", "No moments survive from a start with parallel spins.", "The band gap is direct, at Γ."]}, "run_times": {"relaxation_and_ground_state": ["The learned potential PET-MAD, first guess at the structure, which DFT may not use (27 atoms): 18 s on 4 vCPUs (AMD EPYC).", "r²SCAN single point, 3 runs (27 atoms): from 14 s (3×3×3 k-mesh) to 34 s (5×5×5 k-mesh) on 4 vCPUs, summing to 72 s.", "r²SCAN relaxation (27 atoms, 3×3×3 k-mesh, 5 steps): 25 s on 4 vCPUs (Intel Xeon).", "r²SCAN single point with band energies (27 atoms, 3×3×3 k-mesh, bands at 22 k-points): 11 s on 16 vCPUs (AMD EPYC).", "r²SCAN single point with band energies (27 atoms, 3×3×3 k-mesh, bands at 2 k-points): 18 s on 4 vCPUs (Intel Xeon).", "r²SCAN+SOC single point with band energies (27 atoms, 3×3×3 k-mesh, bands at 7 k-points): 17 s on 16 vCPUs (AMD EPYC).", "Together these used 16 vCPU-minutes."]}}